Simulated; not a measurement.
{"fragment": "Al(CH3)2ClI", "formula": "AlC2H6ClI", "face": "η₂-CuAl(001)", "about": "Part of a network of reactions for the thermal atomic layer deposition of CuAl on itself. The slab was cut from the crystal at rev-vdW-DF2's lattice (a = 12.064, b = 4.085, c = 6.914 Å), and is 11.3 Å thick, with its lowest 70% of atoms held and Al and Cu outermost. That cell is monoclinic, with β = 124.9°. In rev-vdW-DF2 it had the lowest surface energy of 43 endings of 6 low-index faces that aren't polar, each in its smallest cell, at chemical potentials midway between those of the film's equilibria with its two neighbouring solids. In rev-vdW-DF2's tests of this slab with Cl, CO and an adatom, a finer k-mesh than the energies' moved an energy of adsorption by up to 0.02 eV (1.6%), a wider cell (where the site was the same) by 0.01 eV (1.1%), and more held layers by 0.05 eV (3.6%), where the percentages are of those energies' mean size. The film is taken to be this form of the crystal, though it may grow in another, or be amorphous.", "method": "Plane-wave PAW DFT. rev-vdW-DF2 made the structures and vibrations, from starts that learned potentials proposed, and r²SCAN+rVV10, optB88-vdW and RPBE are single points on those structures. optB88-vdW is close kin to rev-vdW-DF2, so their agreement shows little, and RPBE has no dispersion, so it binds large fragments too weakly. A star marks what is adsorbed. Each fragment is alone in its cell on a clean face, where a film that grows is crowded and rough. Energies are electronic, with no zero-point energy unless they say so. The slab is Al60Cu55, with its lowest 80 atoms held, in a cell of 1.23 nm² by 30 Å, with a dipole correction. Its k-mesh is 2×2 shifted for structures and 3×3 shifted for energies, which are extrapolated from a Gaussian smearing of 0.2 eV. Each energy had a search for lower electronic states. rev-vdW-DF2's also tested for a magnet, and the other methods have spin only where it found one. Free molecules and solids were relaxed in rev-vdW-DF2 too, in cells and meshes of their own, and each method has one cutoff for them and the slab. Atoms count as bonded within 1.22 times the sum of their covalent radii plus 0.1 Å, and hollows of different stacking aren't told apart. Wavenumbers are with the slab held still, so by the reduced mass the stretch of a bond to one of its atoms is too low, by up to about half where that atom is much the lighter.", "search": "The learned potential PET-MAD relaxed 112 starts, which were made by docking it at random sites. It then tried 96 changes to the lowest. Another learned potential relaxed 144 more starts. DFT relaxed 5 of the proposed structures.", "known_errors": ["Against 9 binding energies of H, O and small molecules on Ru, Rh and Ir, derived from measurements, the mean absolute error was 0.33 eV (29% of the mean size) in rev-vdW-DF2, 0.49 (43%) in r²SCAN+rVV10, 0.33 (29%) in optB88-vdW and 0.29 (25%) in RPBE. In rev-vdW-DF2, all of them were too strong. RPBE's error is mostly that of NH₃ and two alkanes, which it binds too weakly or not at all. In rev-vdW-DF2, 7 differences between them of over 0.2 eV (0.61 on average) were 25% off, and 100% had the right sign. So rev-vdW-DF2 missed our pass mark (0.2 eV and 25%, with differences under 50% off and 85% right in sign). Trends between faces are barely tested. No measured case had a halogen, a precursor or a large ligand, or was on Mo or a compound.", "In all 26 whole reactions that were checked against tabulated enthalpies (of metal halides, carbonyls and RuO₄), all four methods put the way from the gaseous precursor to the film too far uphill, by a mean 1.6 to 1.9 eV a molecule (47% to 57% of the mean size). Their spread doesn't show this error, and how it's shared among the steps is unknown.", "A random 75 early fragments were searched again, about three times as hard and from another seed. In rev-vdW-DF2 that found a state over 0.1 eV lower (3% of a mean formation energy) in 6 of them, by at most 0.8 eV. The larger ones among them had had about 50 to 65 starts on PET-MAD, where later ones have 112."], "first_starts_that_became_something_else_on_PET-MAD": {"Al(CH3)2Cl* + I*": 57, "Al(CH3)ClI* + CH3*": 6, "Al(CH3)2I* + Cl*": 6}, "formation_energy_eV": {"reaction": "Al(solid) + 2 CH4(g) + HCl(g) + HI(g) → Al(CH3)2ClI* + 2 H2(g)", "rev-vdW-DF2": -3.01, "r²SCAN+rVV10": -3.12, "optB88-vdW": -3.43, "RPBE": -1.82, "range": "1.61 eV, 57% of their mean size (0.42 eV without RPBE)", "signs": "agree"}, "in_rev-vdW-DF2": {"bonded": "Cl to 1 Al; I to 1 Al", "bonds_to_the_slab_Å": {"Cl10–Al(s)": [2.38], "I11–Al(s)": [2.79]}, "own_bonds_Å": {"Al1–C2": 1.95, "Al1–C6": 1.96, "Al1–Cl10": 2.32, "Al1–I11": 2.73}, "bader_charge_e": -0.87, "bader_charges_e": {"Al1": 2.24, "C2": -0.71, "C6": -0.73, "Cl10": -0.89, "I11": -0.76}, "work_function_eV": {"clean": 4.09, "with_it": 4.26}, "largest_move_of_a_slab_atom_Å": 0.32, "poses_and_their_eV_above_it_on_the_structures_mesh": [["Cl to 1 Al; I to 1 Al", 0.0], ["Cl to 1 Al; I to 1 Al", 0.06], ["Cl to 1 Al; I to 1 Cu", 0.24], ["Cl to 1 Cu; I to 1 Al", 0.39]], "structure_Å": "Al1 0.00 0.00 3.76; C2 -0.30 -0.97 5.43; H3 0.66 -1.24 5.90; H4 -0.86 -0.36 6.15; H5 -0.86 -1.90 5.28; C6 0.97 1.69 3.56; H7 0.84 2.14 2.56; H8 2.05 1.54 3.72; H9 0.62 2.42 4.30; Cl10 0.93 -1.60 2.36; I11 -2.51 0.32 2.75; Al(s) 1.30 -0.96 0.10; Al(s) -2.18 1.09 0.09"}, "run_times": ["a search for a fragment's poses with the learned potential PET-MAD (126 atoms): 1,134 s on 16 vCPUs (Intel Xeon).", "relaxations with a learned potential, and not DFT (126 atoms): 38 s on one shared H100.", "rev-vdW-DF2 relaxation of a slab, 6 runs (115 to 126 atoms): 109 to 500 s each on 16 vCPUs (AMD EPYC, Intel Xeon).", "rev-vdW-DF2 single point on a slab, with a search for lower electronic states, 3 runs (115 to 126 atoms): 36 to 1,257 s each on 16 vCPUs (AMD EPYC, Intel Xeon).", "r²SCAN+rVV10 single point on a slab, with a search for lower electronic states, 2 runs (115 to 126 atoms): 228 to 653 s each on 16 vCPUs (AMD EPYC, Intel Xeon).", "optB88-vdW single point on a slab, with a search for lower electronic states, 2 runs (115 to 126 atoms): 84 to 135 s each on 16 vCPUs (AMD EPYC, Intel Xeon).", "RPBE single point on a slab, with a search for lower electronic states, 2 runs (115 to 126 atoms): 67 to 85 s each on 16 vCPUs (AMD EPYC).", "rev-vdW-DF2 force constants of an adsorbate by finite differences in the DFT code, 2 runs (126 atoms): 1,441 to 1,930 s each on 16 vCPUs (Intel Xeon)."]}